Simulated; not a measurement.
{"formula": "Au2Zn4Sn", "space_group": "P4_2/mnm", "property": "Bader charges", "method": {"name": "r²SCAN, with Bader's analysis of the density", "program": "our DFT code", "known_error": "In our tests on over 100 crystals, our DFT code's and VASP's mean charges of an element differed by 0.01 e in the median, and by about 0.3 e at most, in perchlorates, where our DFT code's match a calculation with all the electrons."}, "notes": ["A Bader charge is not an oxidation state: in a salt it's usually smaller, and in an alloy it also counts how the atoms share the space.", "Our own script averages the atoms' charges, and gives any maximum of the density on a bond between two like atoms of a non-metal or metalloid to those atoms.", "Electrons between the atoms, as in an electride, count as an atom's unless the density has a maximum there.", "The values leave out spin–orbit coupling."], "caution": "The crystal's structure or ground state is in some doubt; see the notes after the results.", "structure": {"cell": {"a": 8.646, "c": 3.351}, "sites": [["Au", "4f", 0.2949, 0.2949, 0], ["Zn", "8i", 0.1629, 0.5669, 0], ["Sn", "2a", 0, 0, 0]], "relaxed_in": "r²SCAN", "starting_structure": "a calculated one from the Alexandria database"}, "values": {"mean_charges_e": {"Au": -0.89, "Zn": 0.33, "Sn": 0.45}, "mean_basin_volumes_Å3": {"Au": 22.7, "Zn": 14.1, "Sn": 23.6}}, "ground_state": {"method": "r²SCAN", "program": "our DFT code", "energy_above_hull_meV_per_atom": 99, "magnetic_order": "none"}, "notes_on_the_results": {"notes": ["The remaining notes are on the crystal's structure and ground state.", "Started from a learned potential's guess instead, DFT relaxes the crystal into another form, with space group P4_2/mnm and 17.73 Å³ per atom, which is 15 meV per atom lower, and which the energy above the hull doesn't count."]}, "run_times": {"this_property": ["Our DFT code, r²SCAN single point with Bader charges (14 atoms, 320 k-points): 24 s on 4 vCPUs (AMD EPYC)."]}}